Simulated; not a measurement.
{"formula": "SrNi2Si2", "space_group": "Cmcm", "property": "Bader charges", "method": {"name": "r²SCAN, with Bader's analysis of the density", "program": "our DFT code", "known_error": "In our tests on over 100 crystals, our DFT code's and VASP's mean charges of an element differed by 0.01 e in the median, and by about 0.3 e at most, in perchlorates, where our DFT code's match a calculation with all the electrons."}, "notes": ["A Bader charge is not an oxidation state: in a salt it's usually smaller, and in an alloy it also counts how the atoms share the space.", "Our own script averages the atoms' charges, and gives any maximum of the density on a bond between two like atoms of a non-metal or metalloid to those atoms.", "Electrons between the atoms, as in an electride, count as an atom's unless the density has a maximum there."], "values": {"mean_charges_e": {"Sr": 1.41, "Ni": -0.67, "Si": -0.03}, "mean_basin_volumes_Å3": {"Sr": 19.2, "Ni": 15.8, "Si": 19.6}}, "structure": {"cell": {"a": 6.401, "b": 5.305, "c": 10.607}, "sites": [["Sr", "4c", 0, 0.2061, 0.25], ["Ni", "8e", 0.2052, 0, 0], ["Si", "8f", 0, 0.31, 0.573]], "relaxed_in": "r²SCAN", "starting_structure": "a calculated one from the Open Quantum Materials Database"}, "ground_state": {"method": "r²SCAN", "program": "our DFT code", "energy_above_hull_meV_per_atom": 0, "magnetic_order": "none"}, "run_times": {"this_property": ["Our DFT code, r²SCAN single point with Bader charges (10 atoms, 512 k-points): 58 s on 4 vCPUs (AMD EPYC)."]}}